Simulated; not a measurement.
{"formula": "Ag2Al2Te3Se", "space_group": "C2", "property": "Raman spectrum", "method": {"name": "harmonic modes at Γ, from force constants by displacements in r²SCAN+rVV10, and Born charges and Raman tensors by perturbation theory in r²SCAN, with Placzek's formula for a powder's areas at 532 nm and 300 K, off resonance", "program": "The DFT code, with our own scripts for the modes, their symmetries and their areas", "known_error": "In our tests on 40 insulators, half of 110 measured Raman lines were met within 1.4%, and nine in ten within 7%; the line of largest area was the one that is measured strongest in 8 of 10 crystals (whose spectra we took from memory), and no efficiency was set against a measured one."}, "notes": ["Strongest means of largest area. Widths aren't calculated, and a narrow line may stand taller.", "Only a few kinds of bond are examined in naming a mode's motion, so it may also stretch others.", "The values leave out spin–orbit coupling.", "The remaining notes are on the crystal's structure and ground state.", "r²SCAN+rVV10 puts Cu's and Ag's filled d levels too high, so such a compound's gap is typically 0.6 to 1.1 eV too narrow, and can close.", "With spin–orbit coupling a gap in r²SCAN+rVV10 is usually too narrow, so it needn't be nearer the real one than the gap without."], "caution": "Some of these results are doubtful; see the notes after them.", "structure": {"cell": {"a": 13.175, "b": 6.289, "c": 6.218, "beta": 117.11}, "sites": [["Ag", "4c", 0.1188, 0, 0.8582], ["Al", "4c", 0.1205, 0.4774, 0.3822], ["Te", "2a", 0, 0.7102, 0], ["Te", "4c", 0.25, 0.7346, 0.7307], ["Se", "2b", 0, 0.27, 0.5]], "relaxed_in": "r²SCAN+rVV10", "starting_structure": "a calculated one from the Open Quantum Materials Database"}, "values": {"lines_allowed_by_symmetry": 21, "strongest_line_cm-1": 152, "strongest_line_percent_of_area": 31, "strongest_line_efficiency_1e-9_per_cm_per_sr": 1100, "total_efficiency_1e-9_per_cm_per_sr": 3700, "lines": [{"frequency_cm-1": 27, "symmetry": "A", "area_percent_of_strongest": null, "kinetic_energy_and_motion": "Ag 58%, Te 34%"}, {"frequency_cm-1": 29, "symmetry": "B", "area_percent_of_strongest": null, "kinetic_energy_and_motion": "Ag 58%, Te 31%"}, {"frequency_cm-1": 56, "symmetry": "A", "area_percent_of_strongest": 10, "kinetic_energy_and_motion": "Ag 75%, Te 19%"}, {"frequency_cm-1": 58, "symmetry": "B", "area_percent_of_strongest": 19, "kinetic_energy_and_motion": "Ag 43%, Te 38%"}, {"frequency_cm-1": 77, "symmetry": "A", "area_percent_of_strongest": 2, "kinetic_energy_and_motion": "Te 57%, Ag 32%"}, {"frequency_cm-1": 81, "symmetry": "B", "area_percent_of_strongest": 2, "kinetic_energy_and_motion": "Te 35%, Ag 30%, Se 20%"}, {"frequency_cm-1": 122, "symmetry": "B", "area_percent_of_strongest": 15, "kinetic_energy_and_motion": "Te 53%, Ag 40%"}, {"frequency_cm-1": 123, "symmetry": "A", "area_percent_of_strongest": 15, "kinetic_energy_and_motion": "Te 53%, Ag 39%"}, {"frequency_cm-1": 128, "symmetry": "B", "area_percent_of_strongest": "<1", "kinetic_energy_and_motion": "Te 74%, Ag 16%"}, {"frequency_cm-1": 132, "symmetry": "B", "area_percent_of_strongest": 17, "kinetic_energy_and_motion": "Te 69%, Ag 28%"}, {"frequency_cm-1": 135, "symmetry": "A", "area_percent_of_strongest": 80, "kinetic_energy_and_motion": "Te 83%, Ag 15%"}, {"frequency_cm-1": 138, "symmetry": "A", "area_percent_of_strongest": 18, "kinetic_energy_and_motion": "Te 59%, Ag 41%"}, {"frequency_cm-1": 149, "symmetry": "B", "area_percent_of_strongest": 41, "kinetic_energy_and_motion": "Se 70%, Ag 24%"}, {"frequency_cm-1": 152, "symmetry": "A", "area_percent_of_strongest": 100, "kinetic_energy_and_motion": "Se 67%, Te 18%"}, {"frequency_cm-1": 167, "symmetry": "B", "area_percent_of_strongest": 3, "kinetic_energy_and_motion": "Te 60%, Se 36%"}, {"frequency_cm-1": 289, "symmetry": "B", "area_percent_of_strongest": "<1", "kinetic_energy_and_motion": "Al 81%, Te 19%"}, {"frequency_cm-1": 300, "symmetry": "A", "area_percent_of_strongest": 1, "kinetic_energy_and_motion": "Al 84%, Te 16%"}, {"frequency_cm-1": 316, "symmetry": "B", "area_percent_of_strongest": "<1", "kinetic_energy_and_motion": "Al 83%; stretches Al–Se"}, {"frequency_cm-1": 317, "symmetry": "A", "area_percent_of_strongest": "<1", "kinetic_energy_and_motion": "Al 93%"}, {"frequency_cm-1": 327, "symmetry": "B", "area_percent_of_strongest": "<1", "kinetic_energy_and_motion": "Al 83%; stretches Al–Se"}, {"frequency_cm-1": 343, "symmetry": "A", "area_percent_of_strongest": 3, "kinetic_energy_and_motion": "Al 90%; stretches Al–Se"}], "optical_modes_by_where_symmetry_allows_them": {"Raman and infrared": "10A + 11B"}, "mean_electronic_permittivity": 7.27}, "ground_state": {"method": "r²SCAN+rVV10", "program": "dft", "energy_above_hull_meV_per_atom": 15, "magnetic_order": "none"}, "notes_on_the_results": {"notes": ["Its lines under 50 cm⁻¹ aren't counted among the strongest, in the shares or in the efficiencies. They lie close to the laser's own line, and their areas go nearly as the inverse square of an unsure frequency. As calculated, and in percent of the strongest line above 50 cm⁻¹, those areas are 6 at 27 and 2 at 29 cm⁻¹.", "The line at 135 cm⁻¹ is 80% as strong as the strongest, so a small error could make them change places.", "In the vibration at 152 cm⁻¹, with the largest move of an atom taken as 0.1 Å, the first-order changes of length include +0.02 Å for Al–Se (2.41 Å long), +0.01 to +0.03 Å for Al–Te (2.61 to 2.62 Å long), −0.08 Å for Ag–Se (2.67 Å long) and −0.02 to +0.02 Å for Ag–Te (2.77 to 2.79 Å long, and changing most at 2.79).", "For the three strongest lines above 50 cm⁻¹, the sites with at least 15% of the kinetic energy are: Se (67%) and Te1 (17%) in the A line at 152 cm⁻¹; Te2 (82%) and Ag (15%) in the A line at 135 cm⁻¹; Se (70%) and Ag (24%) in the B line at 149 cm⁻¹. An element's sites are numbered in the structure's order.", "With a least direct gap of only 1.63 eV in r²SCAN+rVV10, the Raman strengths are rough, and in our test a gap of 1.2 eV gave ZnO the wrong strongest line. They grow fast as a gap narrows, so any error in the gap shows in them, and a laser of 2.33 eV that is near the real gap, or above it, gives other strengths, by resonance.", "Polar modes are given at their transverse frequencies, with only the Raman area that is scattered within about 15 cm⁻¹ of those. Their longitudinal and oblique waves scatter at other frequencies, up to 354 cm⁻¹, and are left out of the lines, the total and the shares.", "A separate calculation of its harmonic spectrum, by frozen waves, found no imaginary mode at its own wavevectors."]}, "run_times": {"this_property": ["r²SCAN+rVV10 finite-difference Γ-point phonons with their ground state (8 atoms, 72 k-points): 73 s on 16 vCPUs (AMD EPYC).", "r²SCAN DFPT permittivity and Born charges with their ground state (8 atoms, 72 k-points, 6×6×6 k-mesh for the density and further k-points of its own for the field's response): 59 s on 16 vCPUs (AMD EPYC).", "r²SCAN DFPT Raman tensors and χ⁽²⁾ with their ground state (8 atoms, 4×4×4 k-mesh, 8×8×8 k-mesh for the density and further k-points of its own for the field's response): 8.1 min on 16 vCPUs (AMD EPYC).", "Together these used 2.8 vCPU-hours."]}}